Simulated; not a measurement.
{"formula": "Tl2ScF5", "space_group": "C2/c", "property": "orbital make-up of the electronic states", "method": {"name": "r²SCAN, with Löwdin's projections of the states", "program": "our DFT code", "known_error": "In our tests on 61 crystals, our DFT code and VASP agreed within 0.05 eV on a centre and 1 point on a share nine times in ten, but another choice of orbitals often changes a share by 10 to 60% of itself, and typically moves a centre by 0.1 eV, or by 0.3 for an early metal's d and 0.7 for a metal's p."}, "notes": ["Our DFT code projects the states on free atoms' orbitals, made orthogonal by Löwdin's method, and our own script averages over energy, so counts and shares are approximate.", "A shell's centre is the mean energy of the middle 80% of its filled states, over all its element's atoms, and its marks are the means around their 10% and 90% points. Its count includes its share of the bonds, so a formally empty shell has one too.", "What a shell has below the lowest energy that is counted, as in the 2s bands of N, O and F, is left out, so its count can be short.", "Energies are from the valence-band top, and states are counted down to −12 eV, or −17 for Tl 6s. A shell may have gaps between its marks, so its centre is a mean and needn't be a level. Weight in a distant band can pull a mark far out, and the centre too.", "The shares of the highest filled and the lowest empty state are means over any states that are degenerate with them. Those within 0.3 eV can differ, since a flatter band nearby can outweigh that state.", "The rest of the states lies in shells that aren't named, such as most elements' outer s, or in no orbital, as between the atoms. Most metals' empty p shells aren't projected on, so their neighbours' counts and shares take in part of that weight.", "The d shell of Sc is wide enough to take in part of the neighbours' states, so its weight in the filled states can be too high.", "These states are calculated without spin–orbit coupling, which would split Tl 6p.", "The remaining notes are on the crystal's structure and ground state.", "The gap of a halide in r²SCAN is typically 25 to 35% too narrow, by our tests.", "With spin–orbit coupling a gap in r²SCAN is usually too narrow, so it needn't be nearer the real one than the gap without."], "values": {"filled_shells": {"Tl 6s": {"electrons_per_atom": 1.8, "centre_eV": -1.89, "lower_mark_eV": -4.4, "upper_mark_eV": -0.2}, "Tl 6p": {"electrons_per_atom": 0.5, "centre_eV": -2.94, "lower_mark_eV": -4.3, "upper_mark_eV": -0.8}, "Sc 3d": {"electrons_per_atom": 1.0, "centre_eV": -3.52, "lower_mark_eV": -4.5, "upper_mark_eV": -2.1}, "F 2p": {"electrons_per_atom": 5.6, "centre_eV": -2.76, "lower_mark_eV": -4.1, "upper_mark_eV": -1.7}}, "shares_within_0.3_eV_of_the_valence_band_top_percent": {"Tl 6s": 60, "F 2p": 35, "Tl 6p": 2, "Sc 3d": 1, "the rest": 1}, "shares_within_0.3_eV_of_the_conduction_band_bottom_percent": {"Tl 6p": 81, "F 2p": 5, "Sc 3d": 2, "Tl 6s": 1, "the rest": 11}, "shares_of_the_highest_filled_state_percent": {"Tl 6s": 62, "F 2p": 36, "Tl 6p": 1, "the rest": 1}, "shares_of_the_lowest_empty_state_percent": {"Tl 6p": 82, "F 2p": 4, "Sc 3d": 1, "Tl 6s": 1, "the rest": 12}}, "structure": {"cell": {"a": 13.694, "b": 6.258, "c": 7.9, "beta": 122.46}, "sites": [["Tl", "8f", 0.1633, 0.4931, 0.4847], ["Sc", "4a", 0, 0, 0], ["F", "4e", 0, 0.898, 0.25], ["F", "8f", 0.0508, 0.2912, 0.1198], ["F", "8f", 0.1639, 0.1016, 0.6255]], "relaxed_in": "r²SCAN", "starting_structure": "a calculated one from the Alexandria database"}, "ground_state": {"method": "r²SCAN", "program": "our DFT code", "energy_above_hull_meV_per_atom": 0, "magnetic_order": "none"}, "run_times": {"this_property": ["Our DFT code, r²SCAN single point with density of states (16 atoms, 5×5×5 k-mesh, 12×12×12 k-mesh for the density of states): 39 s on 16 vCPUs (AMD EPYC)."]}}